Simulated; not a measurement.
{"formula": "La4NiZn3", "space_group": "P4/mmm", "property": "Bader charges", "method": {"name": "r²SCAN, with Bader's analysis of the density", "program": "our DFT code", "known_error": "In our tests on over 100 crystals, our DFT code's and VASP's mean charges of an element differed by 0.01 e in the median, and by about 0.3 e at most, in perchlorates, where our DFT code's match a calculation with all the electrons."}, "notes": ["Sites are numbered by element in the order of the structure's list, and are given only where an element's atoms differ by 0.05 e or more.", "A Bader charge is not an oxidation state: in a salt it's usually smaller, and in an alloy it also counts how the atoms share the space.", "Our own script averages the atoms' charges, and gives any maximum of the density on a bond between two like atoms of a non-metal or metalloid to those atoms.", "Electrons between the atoms, as in an electride, count as an atom's unless the density has a maximum there."], "structure": {"cell": {"a": 3.694, "c": 14.849}, "sites": [["La", "2g", 0, 0, 0.1121], ["La", "2g", 0, 0, 0.3722], ["Ni", "1c", 0.5, 0.5, 0], ["Zn", "1d", 0.5, 0.5, 0.5], ["Zn", "2h", 0.5, 0.5, 0.245]], "relaxed_in": "r²SCAN", "starting_structure": "a calculated one from the Alexandria database"}, "values": {"mean_charges_e": {"La": 1.14, "Ni": -1.32, "Zn": -1.08}, "charges_of_unlike_sites_e": {"La1": 1.16, "La2": 1.11}, "mean_basin_volumes_Å3": {"La": 24.8, "Ni": 23.9, "Zn": 26.5}}, "ground_state": {"method": "r²SCAN", "program": "our DFT code", "energy_above_hull_meV_per_atom": 31, "magnetic_order": "none"}, "run_times": {"this_property": ["Our DFT code, r²SCAN single point with Bader charges (8 atoms, 484 k-points): 25 s on 4 vCPUs (AMD EPYC)."]}}